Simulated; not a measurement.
{"formula": "Rb2PaPo3", "space_group": "C2/m", "property": "magnetic ground state among collinear orders", "method": {"name": "r²SCAN+rVV10", "program": "dft", "known_error": "On compounds of Ce, Yb and the actinides in our tests, it told rightly whether a magnet has a net moment or is an antiferromagnet in 29 of 41, and gave moments to 30 of 43 that have no magnetic order."}, "notes": ["The moments are spins alone, and a site's is that within a sphere whose radius is about 0.4 of its atom's shortest bond.", "The values with spin–orbit coupling rest on a further run, with no atom moved and the spins started along c. All the others leave it out.", "Nearly all the compounds of Po from which the hull is built are copies of like elements' compounds, so a missing competing phase is likelier than usual.", "Few compounds of Pa have been made, so a missing competing phase is likelier than usual.", "A partly filled 5f shell has several states in r²SCAN, and a calculation can end in one that is up to 0.1 eV per atom above the lowest, with another gap and another ranking of the magnetic orders.", "The moments on protactinium are the spins alone, without the orbital moment, which opposes the spin and is usually as large or larger. The real moments on protactinium, and their order, may be quite different, or they may vanish.", "With moments on an open 5f shell, the gap in r²SCAN+rVV10 was typically one to two thirds of HSE06's in our tests, both without spin–orbit coupling, which may narrow them.", "With spin–orbit coupling a gap in r²SCAN+rVV10 is usually too narrow, so it needn't be nearer the real one than the gap without."], "caution": "Some of these results are doubtful; see the notes after them.", "values": {"magnetic_order": "antiferromagnetic", "kind_of_order_is_decided_in_this_method": false, "net_moment_μB_per_formula_unit": 0.0, "site_moments_μB": {"Pa": [1.12, -1.12]}, "with_spin_orbit": {"sizes_of_spin_moments_μB": {"Pa": 1.04}}, "without_it_on_the_same_k_points": {"sizes_of_spin_moments_μB": {"Pa": 1.12}}, "list_of_orders_from_another_structure_or_filling": [{"order": "spins opposed in all of the Pa–Pa pairs at 4.80 Å and none at 9.04 Å", "energy_meV_per_magnetic_atom": -200}, {"order": "the ground state's order (spins opposed in all of the Pa–Pa pairs at 4.80 Å and all at 9.04 Å)", "energy_meV_per_magnetic_atom": -200}, {"order": "spins opposed in 2/3 of the Pa–Pa pairs at 4.80 Å and all at 9.04 Å", "energy_meV_per_magnetic_atom": -197}, {"order": "spins opposed in 2/3 of the Pa–Pa pairs at 4.80 Å and half at 9.04 Å", "energy_meV_per_magnetic_atom": -196}, {"order": "parallel spins", "energy_meV_per_magnetic_atom": 0}]}, "structure": {"cell": {"a": 8.378, "b": 14.491, "c": 8.991, "beta": 108.21}, "sites": [["Rb", "2a", 0, 0, 0], ["Rb", "2d", 0, 0.5, 0.5], ["Rb", "4g", 0, 0.3481, 0], ["Pa", "4h", 0, 0.1685, 0.5], ["Po", "4i", 0.1995, 0, 0.7063], ["Po", "8j", 0.2417, 0.1858, 0.2865]], "relaxed_in": "r²SCAN+rVV10", "starting_structure": "a guess, made by putting other elements into another crystal's structure, with its cell estimated from like compounds, by learned potentials and a fit to DFT's volumes"}, "ground_state": {"method": "r²SCAN+rVV10", "program": "dft", "energy_above_hull_meV_per_atom": 0}, "notes_on_the_results": {"notes": ["By their coarse meshes of k-points, the list's energies can be several meV off.", "The runs in the list of orders had another structure, spin state or filling of the orbitals than the ground state, so their energies don't measure the coupling of its spins.", "Spins are opposed in all of the Pa–Pa pairs at 4.81 Å and in all at 4.88 Å. The spins form alternating (010) layers, 2.4 to 4.9 Å apart.", "This is the lowest state found from 11 collinear starts. The list's distances and energies, per Pa, are from rougher runs with fewer k-points, on the structure relaxed from parallel spins. With the two compared states relaxed and with the full k-points, this state lies 204 meV per Pa below parallel spins. The list leaves out further states, from −194 up. In the list, the state at 0 is a metal.", "Its orders lie further apart than couplings of spins could put them, mostly by their fillings of the 5f orbitals, so the order is in doubt."]}}